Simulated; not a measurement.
{"what": "The passage of one Zn atom through monolayer 1H-WS₂ with a vacancy of one W and all its six S neighbours.", "series": ["Metals through monolayer 1H-WS₂ with a vacancy of one W and all its six S neighbours (the metal changes)", "Zn through openings in monolayer 1H-WS₂ (the opening changes)"], "method": "Plane-wave PAW DFT in our DFT code, with a smooth cutoff about 360 eV, Gaussian smearing of 0.01 eV, a dipole correction and a search for lower electronic states at each minimum and top. Structures, and every value that names no other method, are from r²SCAN+rVV10 on Γ alone, at its own lattice constant. The values of HSE06+rVV10, rev-vdW-DF2, RPBE are single points at those structures, and not their own minima or saddles. HSE06's rVV10 has our DFT code's own fitted damping. RPBE has no dispersion. Each value under energies includes the change that r²SCAN+rVV10 gave on a Γ-centred 3×3 k-mesh. The periodic cell is neutral, with one guest, and the sheet free-standing, with no substrate, metal film or field. Energies are static, with no zero-point or thermal terms, and with collinear spin and no spin–orbit coupling.", "search": "The learned potential PET-MAD-S 1.6 proposed the structures: it dropped the atom on up to ten spots of each face (or of one, where they're alike) and put it at 16 random places in the sheet, all within 3.8 Å of the defect's middle. The minima and tops given here were then relaxed in r²SCAN+rVV10, with every atom free and the cell fixed, the tops by a climbing elastic band. The atom was also dropped into the widest channel in r²SCAN+rVV10 itself. The path is the lowest over all those hops, which may be joined through copies by symmetry. Hops that looked far lower than the highest weren't climbed. No path was tried on which the atom stays behind in place of one of the sheet's, so a lower route may exist.", "lab_check": "The barriers are unchecked, as we found no measured one for a metal's passage through a known opening. Against related measurements, mostly on supported sheets or bulk crystals, r²SCAN+rVV10 missed two of our marks. Taking a top under the free atom's energy plus 0.3 eV as passable, it gave 4 of 5 reported outcomes (3 of them inferred with DFT's help), but not the only one that was blocked, Au at bilayer silica. For K on graphene it gave a binding 46% (0.46 eV) stronger, and a height just over 7% lower, than those on graphite, against marks of 25% and 7%. It met our marks on 6 bond lengths in graphene's holes (1.2% off on average; 4 are EXAFS fits of N-doped carbon powders) and on adatoms' sites and magnetism (5 of 6 right, but not Co's site).", "known_errors": "The search can miss a lower path or minimum. A second one, with other random starts and twice the effort, moved 5 of 58 random cases' barriers by over 0.1 eV: one down by 0.4 eV (53%), and four up by 8 to 14%. Another learned potential led DFT to a barrier over 0.1 eV lower in 2 of 27 (by 4 to 5%), and to such a deeper minimum in 1 of 28 (by 7% of its binding). Cells about twice as large moved 10 barriers by 0.05 eV on average (1.5% of their mean, but 45% of the smallest), and their binding energies by up to 7%, though the cases that depend most on the k-mesh weren't among them. In 4 cases VASP, on the same structures, differed by up to 0.02 eV in the barrier (at most 8%) and up to 0.13 eV in the binding energy (29% of that one).", "definitions": "A minimum counts if the guest has pulled none of the sheet's atoms from its place and lies within 4.6 Å of the defect's axis, or else only where no other was found. A landing is the lowest such one that an atom dropped from that side relaxed into, which can lie within the sheet, or at which the proposed paths stopped at over 2.1 Å from the middle on that side, if the way from there has the same top. A barrier is the path's top over that landing, so it leaves out the energy to get away again afterwards. The binding energy is the free atom's and the empty sheet's, less that of the deepest minimum that counts, which needn't lie on the path. A height is over the sheet's middle plane, as that lies about the atom. The solid metal is hcp Zn.", "empty_sheet": {"cell": "W26S48", "unstrained_lattice_constant_A": 3.17, "faces_are_alike": true, "widest_straight_channel_radius_to_the_nuclei_A": 3.11, "cell_moment_muB": {"r²SCAN+rVV10": 4.0, "HSE06+rVV10": 4.0, "rev-vdW-DF2": 2.0, "RPBE": 4.0}, "highest_filled_and_lowest_empty_level_from_the_upper_vacuum_eV": {"r²SCAN+rVV10": [-5.6, -5.21], "HSE06+rVV10": [-5.9, -5.0]}, "about": "This is the lowest form that was found from starts near the plain cut. One whose atoms have hopped to other sites could be lower.", "largest_move_as_the_opening_relaxed_A": 0.34}, "free_atom_moment_muB": {"r²SCAN+rVV10": 0.0, "HSE06+rVV10": 0.0, "rev-vdW-DF2": 0.0, "RPBE": 0.0}, "outcome": "From above the atom relaxes as far as it does from below, so no barrier was found on the way in. What holds it back is the depth of its minimum. In r²SCAN+rVV10 the opening holds the atom 4.1 eV more tightly than the perfect sheet does, so getting away costs more than passing.", "energies": {"barrier_from_above_eV": {"r²SCAN+rVV10": 0.0}, "binding_energy_eV": {"r²SCAN+rVV10": 4.28, "HSE06+rVV10": 4.2, "rev-vdW-DF2": 3.77, "RPBE": 3.41}, "deepest_minimum_over_the_solid_metal_eV": {"r²SCAN+rVV10": -2.59}, "deepest_minimum_over_an_adatom_on_the_perfect_sheet_eV": {"r²SCAN+rVV10": -4.11, "HSE06+rVV10": -4.01, "rev-vdW-DF2": -3.63, "RPBE": -3.54}}, "agreement": {"binding_energy": "The 4 functionals span 0.87 eV (20% of r²SCAN+rVV10's value), and agree on the sign."}, "landing_from_above": {"height_A": 0.0, "nearest_neighbours_A": {"W": [2.99, 2.99, 3.0, 3.0, 3.01, 3.01]}, "guest_hirshfeld_moment_muB": 0.03, "guest_bader_charge_e": 0.05, "largest_move_of_a_sheet_atom_A": 0.18, "cell_moment_muB": {"r²SCAN+rVV10": 2.0, "HSE06+rVV10": 2.0, "rev-vdW-DF2": 0.0, "RPBE": 2.0}, "highest_filled_and_lowest_empty_level_from_the_upper_vacuum_eV": {"r²SCAN+rVV10": [-5.73, -5.58], "HSE06+rVV10": [-5.99, -5.63]}}, "structures": {"about": "Cartesian positions in Å, from r²SCAN+rVV10, of the guest and of 24 of the sheet's atoms about its way.", "cell": [[14.265, 8.236, 0.0], [-14.265, 8.236, 0.0], [0.0, 0.0, 17.0]], "empty": ["W 3.11 -0.20 0.00", "S 4.69 -0.93 1.57", "S 4.69 -0.93 -1.57", "S -2.88 1.66 1.50", "S -2.88 1.66 -1.50", "W -1.35 2.82 0.00", "S -1.54 4.54 1.58", "S -1.54 4.54 -1.58", "W 1.37 2.82 0.00", "S 2.90 1.68 1.51", "S 2.90 1.68 -1.51", "S 1.55 4.55 1.58", "S 1.55 4.55 -1.58", "W -1.76 -2.60 0.00", "S -0.01 -3.35 1.51", "S -0.01 -3.35 -1.51", "W 1.73 -2.59 0.00", "S 3.15 -3.60 1.57", "S 3.15 -3.60 -1.57", "S -3.16 -3.61 1.58", "S -3.16 -3.61 -1.58", "S -4.70 -0.94 1.58", "S -4.70 -0.94 -1.58", "W -3.11 -0.24 0.00"], "landing_from_above": ["Zn 0.01 -0.01 0.00", "W 3.00 -0.13 0.00", "S 4.64 -0.89 1.56", "S 4.64 -0.89 -1.56", "S -2.95 1.70 1.56", "S -2.95 1.70 -1.56", "W -1.40 2.64 0.00", "S -1.55 4.46 1.55", "S -1.55 4.46 -1.55", "W 1.41 2.67 0.00", "S 2.97 1.71 1.54", "S 2.97 1.71 -1.55", "S 1.54 4.47 1.55", "S 1.54 4.47 -1.55", "W -1.61 -2.55 0.00", "S 0.01 -3.43 1.54", "S 0.01 -3.43 -1.54", "W 1.61 -2.53 0.00", "S 3.09 -3.57 1.56", "S 3.09 -3.57 -1.55", "S -3.10 -3.57 1.55", "S -3.10 -3.57 -1.55", "S -4.64 -0.89 1.55", "S -4.64 -0.89 -1.55", "W -2.99 -0.11 0.00"]}, "run_times": ["relaxation with r²SCAN+rVV10 in our DFT code (3 atoms): 5 s on 8 vCPUs (AMD EPYC).", "starting structures, relaxed by the learned potential PET-MAD-S 1.6 (74 atoms): 61 s on 4 vCPUs (AMD EPYC).", "r²SCAN+rVV10 relaxations in our DFT code, with searches for lower electronic states, 22 runs (74 to 75 atoms): 188 to 1,188 s each on 16 vCPUs (AMD EPYC, Intel Xeon).", "a search for resting places and paths, by the learned potential PET-MAD-S 1.6 (75 atoms): 189 s on 8 vCPUs (AMD EPYC).", "single points in our DFT code, with searches for lower electronic states, by r²SCAN+rVV10, rev-vdW-DF2, RPBE, 3 runs (1 to 75 atoms): 23 to 4,168 s each on 16 vCPUs (AMD EPYC, Intel Xeon).", "HSE06+rVV10 single point in our DFT code, started from r²SCAN+rVV10's, with searches for lower electronic states (75 atoms): 59 s on one H100.", "HSE06+rVV10 single point in our DFT code, started from r²SCAN+rVV10's, with searches for lower electronic states, 2 runs (1 to 74 atoms): 18 to 54 s each on one H200.", "r²SCAN+rVV10 relaxation of the solid metal in our DFT code (2 atoms): 17 s on 8 vCPUs (AMD EPYC)."]}